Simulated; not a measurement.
{"film": "amorphous In–Ga–Zn oxide (In:Ga:Zn = 1:3:6)", "defect": "an oxygen vacancy", "method": "Plane-wave PAW DFT in VASP 6.6.1, with the potentials In_d, Ga_d_GW, Zn, O and H, at 450 eV, in a periodic amorphous cell of about 72 metal atoms, made self-consistent at the one k-point (¼, ¼, ¼). Each run begins with a rough one in PBEsol, which in a charged cell gives a BRMIX warning, as it starts from neutral atoms. Every run is a single point at a structure that r²SCAN relaxed in our DFT code, in a cell that a learned potential had quenched. A defect's structure is a minimum from a search about one site. It needn't be the lowest there, nor its charge the stable one. The cell has one defect for about 100 O, and a uniform background cancels any charge. Its O are matched to the perfect film's by the least movement, which also names any vacant site, and a distance from the defect is from the nearest of that site and its H. r²SCAN and LAK are meta-GGAs, and HSE06 is a screened hybrid. A hyperfine coupling, as ESR or ENDOR sees it, is between the cell's one unpaired electron and a nucleus, with the atoms at rest, scalar relativity and no spin–orbit coupling. It has an isotropic (Fermi contact) part and a dipolar one, and its principal values include both. The core's polarisation is included for O, and left out for the metals. The nuclear g-factors are 5.586 for ¹H, −0.758 for ¹⁷O, 1.231 for ¹¹⁵In, 1.344 for ⁶⁹Ga and 0.350 for ⁶⁷Zn, from PySCF's table. An atom's spin is that within its own sphere, so the atoms' spins add up to less than one, and H's small sphere holds only about 37% of a neutral H atom's. The spread is the share of the atoms over which the spin lies, by the participation ratio of their spins' sizes. The pattern's standard deviation is that in field of all the ESR lines together, resolved splittings included, from the couplings of all the cell's In, Ga and H, taken as those isotopes, over all directions, at a g of 2 and in a much greater field. It isn't one line's width, and where one nucleus gives most of it, ESR may see separate lines. In, Ga and Zn count as bonded to O within 2.65, 2.35 and 2.5 Å, and to H within 2.45, 2.2 and 2.25, and H to O within 1.3.", "film's_making": "The film is modelled by 8 cubic, periodic and stoichiometric cells of 154 atoms, with no surface and no hydrogen of their own. A learned potential cooled each from a melt, at 10 K/ps from 1,900 to 700 K, at no pressure. r²SCAN relaxed the cells to zero pressure, though a cube keeps a shear stress of about 1 GPa, and aged them: it put a vacancy (neutral, and +2) or a proton at each O, or a hydride beside each metal atom, relaxed, undid that and relaxed again, and kept any form that was over 0.04 eV lower with no O–O or metal–metal bond. A wider search can still find lower ones. A sputtered or ALD film isn't made so, and its structure may differ.", "known_errors": "Such a form is almost never the stable one, and many sites have none. Of about 2,100, 99% lay over the mean of the two neighbouring charges in HSE06, and a neutral H atom by 1.7 to 3.2 eV. In eight small radicals in r²SCAN, each element's largest principal values were on average within 3% of those of PySCF with all electrons. In another, whose spin lies in a p orbital of O, r²SCAN's isotropic part there was 50% too large, and HSE06's 4%. At a Zn with spin in its d shell, the core's term that is left out can exceed the isotropic coupling. In six defects' cells in r²SCAN, four k-points moved the largest isotropic coupling by at most 3%, though in three the gap closed, so a larger cell, which wasn't tried, might not hold the electron so. LAK's and HSE06's values are at r²SCAN's structure, and would differ at their own. No second code has repeated a film.", "lab_check": "Against the largest principal values at ten nuclei, of interstitial Zn in ZnSe, H in CaF₂, muonium in MgO and the radicals ZnH, GaO and InO, HSE06's median miss was 5%, with eight within 30%, which passes our bars of 15% and three quarters. r²SCAN's was 5%, and LAK's 6%. But the only Ga and In among them, in GaO and InO, were 46 and 68% too small in HSE06, 30 and 44% in r²SCAN, and 10 and 12% in LAK. We found no measured coupling of a vacancy, or in a film.", "series": "Hyperfine couplings: oxygen vacancies in amorphous In–Ga–Zn oxide (In:Ga:Zn = 1:3:6)", "cell": {"name": "cell 2, site 127", "atoms_with_no_defect": "In7 Ga21 Zn42 O84", "side_Å": 12.38, "film's_density_g/cm³": 5.44}, "charge": "+1", "metals_about_the_vacant_site_in_the_perfect_film": "GaZn3", "atoms_within_4_Å_of_the_defect_or_described_below,_by_their_numbers_in_this_cell,_xyz_in_Å": "the vacant site: 0.00 0.00 0.00; Ga 27: -0.38 -0.26 1.76; Zn 38: -1.23 1.13 -0.80; Zn 43: 1.72 1.28 0.10; Zn 32: -1.36 -1.74 -1.35; O 119: -2.04 -0.84 1.45; O 109: 0.03 1.24 2.63; O 133: 2.84 -0.09 0.86; O 75: -2.56 -0.19 -1.49; O 78: -0.59 1.28 -2.64; O 130: 0.39 -1.81 2.41; O 152: 0.12 -1.87 -2.51; O 105: -1.98 2.58 0.21; Zn 66: 0.65 -3.11 0.87; O 85: 2.11 2.01 -1.60; O 89: -1.13 -3.16 -0.08; O 84: 1.13 3.13 0.60; Zn 50: 2.02 -1.84 -2.08; Zn 40: -0.59 2.90 1.76; O 137: 2.09 -2.98 -0.41; Zn 58: 0.19 -0.24 -3.66; Ga 22: -3.77 -0.41 1.37", "about_this_form": ["A wider search in r²SCAN has since found a lower form at this site and charge."], "electrons": "one more than O²⁻, OH⁻, H⁻ and H₂ need", "spin's_spread": {"r²SCAN": 0.077, "LAK": 0.076, "HSE06": 0.067}, "atom_with_the_most_spin_in_its_sphere": {"r²SCAN": "Ga 27", "LAK": "Ga 27", "HSE06": "Ga 27"}, "nuclei,_which_are_any_H_and_the_atoms_with_the_most_spin_or_contact_density": [{"nucleus": "⁶⁹Ga of atom 27", "neighbours": "O at 1.78, 1.78 and 1.86 Å; nearest metal Zn at 3.03 Å", "from_the_defect_Å": 1.82, "in_the_perfect_film": "O at 1.79, 1.80, 1.87 and 1.87 Å; nearest metal Zn at 3.11 Å", "moved_from_there_Å": 0.08, "spin_in_s,_p_and_d": {"r²SCAN": "0.031 0.053 0.016", "LAK": "0.029 0.052 0.016", "HSE06": "0.032 0.057 0.017"}, "isotropic_coupling_MHz": {"r²SCAN": 578, "LAK": 555, "HSE06": 579}, "principal_values_MHz": {"r²SCAN": [536, 541, 659], "LAK": [509, 513, 643], "HSE06": [534, 539, 663]}}, {"nucleus": "¹⁷O of atom 109", "neighbours_(and_how_many_O_each_metal_has)": "Ga at 1.78 Å (3 O), Zn at 1.90 Å (4 O), Zn at 1.97 Å (5 O)", "from_the_defect_Å": 2.91, "in_the_perfect_film": "Ga at 1.79 Å (4 O), Zn at 1.89 Å (4 O), Zn at 1.97 Å (5 O)", "moved_from_there_Å": 0.07, "spin_in_s,_p_and_d": {"r²SCAN": "0.004 0.078 0.000", "LAK": "0.005 0.078 0.000", "HSE06": "0.005 0.077 0.000"}, "isotropic_coupling_MHz": {"r²SCAN": -36.8, "LAK": -40.0, "HSE06": -35.7}, "principal_values_MHz": {"r²SCAN": [-20.9, -21.3, -68.2], "LAK": [-25.1, -25.5, -69.6], "HSE06": [-19.9, -20.2, -67.1]}}, {"nucleus": "⁶⁷Zn of atom 38", "neighbours": "O at 1.92, 1.95 and 2.00 Å; nearest metal Zn at 2.93 Å", "from_the_defect_Å": 1.85, "in_the_perfect_film": "O at 1.92, 1.96, 1.98 and 2.02 Å; nearest metal Zn at 2.74 Å", "moved_from_there_Å": 0.14, "spin_in_s,_p_and_d": {"r²SCAN": "0.030 0.037 0.010", "LAK": "0.029 0.038 0.010", "HSE06": "0.032 0.039 0.009"}, "isotropic_coupling_MHz": {"r²SCAN": 136, "LAK": 126, "HSE06": 139}, "principal_values_MHz": {"r²SCAN": [127, 130, 151], "LAK": [117, 120, 143], "HSE06": [130, 133, 155]}}, {"nucleus": "¹⁷O of atom 119", "neighbours_(and_how_many_O_each_metal_has)": "Ga at 1.78 Å (3 O), Ga at 1.79 Å (4 O), Zn at 2.25 Å (5 O)", "from_the_defect_Å": 2.64, "in_the_perfect_film": "Ga at 1.78 Å (4 O), Ga at 1.80 Å (4 O), Zn at 2.16 Å (5 O)", "moved_from_there_Å": 0.27, "spin_in_s,_p_and_d": {"r²SCAN": "0.005 0.058 0.000", "LAK": "0.006 0.059 0.000", "HSE06": "0.006 0.056 0.000"}, "isotropic_coupling_MHz": {"r²SCAN": -48.1, "LAK": -49.6, "HSE06": -48.2}, "principal_values_MHz": {"r²SCAN": [-36.4, -36.6, -71.4], "LAK": [-38.2, -38.7, -72.0], "HSE06": [-36.6, -36.8, -71.2]}}, {"nucleus": "⁶⁷Zn of atom 43", "neighbours": "O at 1.90, 1.92 and 2.01 Å; nearest metal Ga at 2.83 Å", "from_the_defect_Å": 2.14, "in_the_perfect_film": "O at 1.91, 1.96, 2.01 and 2.11 Å; nearest metal Ga at 2.90 Å", "moved_from_there_Å": 0.2, "spin_in_s,_p_and_d": {"r²SCAN": "0.006 0.018 0.015", "LAK": "0.004 0.018 0.016", "HSE06": "0.008 0.020 0.012"}, "isotropic_coupling_MHz": {"r²SCAN": 26.9, "LAK": 17.2, "HSE06": 31.2}, "principal_values_MHz": {"r²SCAN": [20.1, 23.8, 36.8], "LAK": [9.9, 13.7, 27.9], "HSE06": [24.7, 27.8, 41.1]}}, {"nucleus": "⁶⁹Ga of atom 22", "neighbours": "O at 1.79, 1.81, 1.86 and 1.92 Å; nearest metal Zn at 2.86 Å", "from_the_defect_Å": 4.04, "in_the_perfect_film": "O at 1.78, 1.81, 1.87 and 1.92 Å; nearest metal Zn at 2.84 Å", "moved_from_there_Å": 0.04, "spin_in_s,_p_and_d": {"r²SCAN": "0.001 0.001 0.001", "LAK": "0.001 0.001 0.001", "HSE06": "0.001 0.001 0.001"}, "isotropic_coupling_MHz": {"r²SCAN": 28.6, "LAK": 23.2, "HSE06": 26.2}, "principal_values_MHz": {"r²SCAN": [27.0, 27.2, 31.6], "LAK": [21.5, 21.6, 26.3], "HSE06": [24.5, 24.7, 29.2]}}], "ESR_pattern's_standard_deviation_mT": {"whole": {"r²SCAN": 23.3, "LAK": 22.4, "HSE06": 23.3}, "without_the_nucleus_that_adds_most": {"r²SCAN": 2.4, "LAK": 1.8, "HSE06": 2.1}}, "run_times": ["r²SCAN single point with spin, and hyperfine couplings, in VASP (153 atoms): 1,229 s on 16 vCPUs (Intel Xeon).", "LAK single point with spin, and hyperfine couplings, in VASP (153 atoms): 2,182 s on 16 vCPUs (Intel Xeon).", "HSE06 single point with spin, and hyperfine couplings, in VASP (153 atoms): 3,114 s on 32 vCPUs (AMD EPYC)."]}